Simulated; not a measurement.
{"formula": "Zr2Ag2Al", "space_group": "Cmmm", "property": "orbital make-up of the electronic states", "method": {"name": "r²SCAN, with Löwdin's projections of the states", "program": "our DFT code", "known_error": "In our tests on 61 crystals, our DFT code and VASP agreed within 0.05 eV on a centre and 1 point on a share nine times in ten, but another choice of orbitals often changes a share by 10 to 60% of itself, and typically moves a centre by 0.1 eV, or by 0.3 for an early metal's d and 0.7 for a metal's p."}, "notes": ["Our DFT code projects the states on free atoms' orbitals, made orthogonal by Löwdin's method, and our own script averages over energy, so counts and shares are approximate.", "A shell's centre is the mean energy of the middle 80% of its filled states, over all its element's atoms, and its marks are the means around their 10% and 90% points. Its count includes its share of the bonds, so a formally empty shell has one too.", "Energies are from the Fermi level, and states are counted down to −12 eV, or −17 for Zr 4d and Al 3p. A shell may have gaps between its marks, so its centre is a mean and needn't be a level. Weight in a distant band can pull a mark far out, and the centre too.", "Densities of states are of both spins, and are converged to about 5%, except beside narrow peaks and in dips. Those at the Fermi level are averaged over about 0.1 eV, so beside a steep edge they take in its tail.", "The rest of the states lies in shells that aren't named, such as most elements' outer s, or in no orbital, as between the atoms. Most metals' empty p shells aren't projected on, so their neighbours' counts and shares take in part of that weight."], "values": {"filled_shells": {"Zr 4d": {"electrons_per_atom": 3.2, "centre_eV": -1.71, "lower_mark_eV": -4.9, "upper_mark_eV": -0.3}, "Ag 4d": {"electrons_per_atom": 9.8, "centre_eV": -4.9, "lower_mark_eV": -5.8, "upper_mark_eV": -3.9}, "Al 3p": {"electrons_per_atom": 2.2, "centre_eV": -2.68, "lower_mark_eV": -5.9, "upper_mark_eV": -0.9}}, "states_at_the_fermi_level_per_eV_per_atom": 0.53, "mean_states_per_eV_per_atom_in_ranges_from_the_fermi_level": {"−1.5 to 0 eV": 0.63, "−0.3 to 0 eV": 0.59, "0 to 0.3 eV": 0.62, "0 to 1.5 eV": 0.56}, "shares_at_the_fermi_level_percent": {"Zr 4d": 72, "Al 3p": 5, "Ag 4d": 3, "the rest": 19}, "states_at_the_fermi_level_per_eV_per_atom_of_its_element": {"Zr 4d": 0.96, "Ag 4d": 0.046, "Al 3p": 0.13}}, "structure": {"cell": {"a": 3.031, "b": 21.492, "c": 3.003}, "sites": [["Zr", "4i", 0, 0.094, 0], ["Ag", "4j", 0, 0.305, 0.5], ["Al", "2c", 0.5, 0, 0.5]], "relaxed_in": "r²SCAN", "starting_structure": "a calculated one from the Alexandria database"}, "ground_state": {"method": "r²SCAN", "program": "our DFT code", "energy_above_hull_meV_per_atom": 92, "magnetic_order": "none"}, "notes_on_the_results": {"notes": ["Within 1.5 eV of the Fermi level the density of states, per eV and atom and averaged over about 0.1 eV, is highest (0.80) at +1.40 eV. Within 1.5 eV of the Fermi level it is lowest (0.38) at +0.90 eV."]}, "run_times": {"this_property": ["Our DFT code, r²SCAN single point with density of states (5 atoms, 12×12×12 k-mesh, 22×22×22 k-mesh for the density of states): 33 s on 16 vCPUs (AMD EPYC)."]}}